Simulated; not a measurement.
{"formula": "Ce5NiPb3", "space_group": "P6_3/mcm", "property": "magnetic moments under pressure", "method": {"name": "r²SCAN, from cells of slightly less and more volume with the shape and atoms relaxed, at 0 K", "program": "dft", "known_error": "In our tests of r²SCAN on three strongly magnetic metals, the net moment's fall with pressure was within 12% of the measured one in two of them, but three times too small in YFe₂, and in 29 crystals whose d ln m/d ln V was 1 or more, another meta-GGA found no magnetic order in half, and typically differed by a factor of two in the rest."}, "notes": ["The values leave out spin–orbit coupling.", "The remaining notes are on the crystal's structure and ground state.", "r²SCAN leaves the 4f electron of trivalent Ce at the Fermi level, which can make an insulator a metal. A partly filled 4f shell has several states in r²SCAN, and a calculation can end in one that is up to 0.1 eV per atom above the lowest.", "r²SCAN can give a metal moments that are too large, or that the real one lacks, and can choose the wrong order."], "caution": "Some of these results are doubtful; see the notes after them.", "values": {"log_moment_slope_with_log_volume": null, "hydrostatic_bulk_modulus_GPa": null}, "structure": {"cell": {"a": 9.554, "c": 6.924}, "sites": [["Ce", "4d", "1/3", "2/3", 0], ["Ce", "6g", 0.2388, 0, 0.25], ["Ni", "2b", 0, 0, 0], ["Pb", "6g", 0.6027, 0, 0.25]], "relaxed_in": "r²SCAN", "starting_structure": "a calculated one from the Materials Project"}, "ground_state": {"method": "r²SCAN", "program": "dft", "energy_above_hull_meV_per_atom": 72, "magnetic_order": "ferromagnetic", "kind_of_order_is_decided_in_this_method": false}, "notes_on_the_results": {"notes": ["The moments end in another state, even with no strain, so the numbers that follow may be far off, and don't count as results. With 2% less and more volume (steps of 0.02 in ln V), and the shape and atoms relaxed, in the same magnetic order, the pressure changes by +0.66 and −0.92 GPa, which is a bulk modulus of 39.6 GPa. Each 1% of volume changes a by 0.13% and c by 0.74%. The integral of the spin density's size, which is 0.76 μB per atom, changes by +7.19% when squeezed and by +5.77% when stretched, but some spins turn over, so no slope is given.", "Its elastic constants didn't settle whether the structure is mechanically stable, and these results are for it with its symmetry kept.", "The remaining notes are on the crystal's structure and ground state.", "The search of magnetic orders also led to another form, with space group P-62m and 30.44 Å³ per atom, which is 10 meV per atom lower, and which the energy above the hull doesn't count.", "In its magnetic order, a distortion shifts atoms by up to 0.02 Å, which is averaged out in the structure that is given."]}, "run_times": {"this_property": ["r²SCAN relaxation in a fixed cell, with its SCF unconverged, 8 runs (18 atoms, 189 k-points, spin-polarised): 13 to 22 min each on 16 vCPUs (AMD EPYC), summing to 2.3 h.", "r²SCAN relaxation in a fixed cell, 8 runs (18 atoms, 189 k-points, spin-polarised): from 54 min to 69 min (both of those: 5 steps) on 32 vCPUs, summing to 8.3 h.", "Together these used 304 vCPU-hours."]}}